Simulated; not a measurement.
{"formula": "C7H5CuN4S", "space_group": "P2_1/c", "property": "band gap", "method": {"name": "HSE06, without phonons or spin–orbit coupling, but for the values that name the coupling", "program": "dft", "known_error": "In our tests on 80 compounds of Cu or Ag, HSE06 missed the measured gap by 0.35 eV on average, and was usually too narrow."}, "notes": ["HSE06's band edges were sought on its k-mesh, at points where the ground state's bands lie at or near their edges, and where its own levels pointed to a narrower gap. So a place that symmetry doesn't fix is usually taken from those bands, and is only rough.", "Coordinates of k are in the reciprocal axes of the conventional cell."], "values": {"band_gap_eV": 2.51, "gap_type": "indirect", "valence_top_at": "Γ", "conduction_bottom_at": "near k = (0.5, 0.3, 0)", "least_direct_gap_eV": 2.56, "least_direct_gap_at": "Γ", "band_gap_with_spin_orbit_eV": 2.5}, "structure": {"cell": {"a": 17.023, "b": 6.369, "c": 7.262, "beta": 90.31}, "sites": [["Cu", "4e", 0.0486, 0.1022, 0.1846], ["C", "4e", 0.1231, 0.5096, 0.3236], ["C", "4e", 0.27, 0.5468, 0.2902], ["C", "4e", 0.2938, 0.1544, 0.7408], ["C", "4e", 0.3231, 0.6961, 0.355], ["C", "4e", 0.373, 0.2049, 0.7562], ["C", "4e", 0.4019, 0.6429, 0.3693], ["C", "4e", 0.427, 0.0572, 0.8195], ["N", "4e", 0.0647, 0.6453, 0.2857], ["N", "4e", 0.098, 0.6801, 0.7168], ["N", "4e", 0.1734, 0.6983, 0.7062], ["N", "4e", 0.1904, 0.6076, 0.2713], ["H", "4e", 0.2513, 0.2667, 0.6889], ["H", "4e", 0.3022, 0.6495, 0.8937], ["H", "4e", 0.3923, 0.1394, 0.2164], ["H", "4e", 0.4435, 0.7579, 0.4211], ["H", "4e", 0.4886, 0.0985, 0.8317], ["S", "4e", 0.1128, 0.2284, 0.9283]], "relaxed_in": "r²SCAN+rVV10", "starting_structure": "a measured one from the Crystallography Open Database"}, "ground_state": {"method": "r²SCAN+rVV10", "program": "dft", "energy_above_hull_meV_per_atom": 295, "band_gap_eV": 1.57, "magnetic_order": "none"}, "notes_on_the_results": {"notes": ["The gap with spin–orbit coupling is HSE06's, less the 0.01 eV that the coupling takes from the gap in r²SCAN on this structure.", "The remaining notes are on the crystal's structure and ground state.", "Its volume ends 7% smaller than in the measured structure from which it began. The calculation leaves out thermal and zero-point expansion."]}, "run_times": {"this_property": ["HSE06 single point with band energies (72 atoms, 12 k-points, bands at 9 k-points): 46 s on 32 vCPUs (AMD EPYC).", "r²SCAN single point, 2 runs (72 atoms): 10 s (12 k-points) and 19 s (50 k-points) on 16 vCPUs (AMD EPYC).", "r²SCAN single point with band energies, 3 runs (72 atoms, 12 k-points): from 18 s (bands at 17 k-points) to 27 s (bands at 39 k-points) on 16 vCPUs (AMD EPYC), summing to 64 s.", "r²SCAN+SOC single point with band energies (72 atoms, 12 k-points, with a search for the band edges over many further k-points): 37 s on 16 vCPUs (AMD EPYC).", "Together these used 59 vCPU-minutes.", "Of these, the runs added for a study of the band edges with spin–orbit coupling (methods run: r²SCAN, r²SCAN+SOC) used 35 vCPU-minutes.", "A calculation may also rest on runs that weren't added for it."]}}